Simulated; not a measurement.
{"formula": "CH5SeSBr3", "space_group": "P1", "property": "refractive index and optical absorption", "method": {"name": "r²SCAN+rVV10 by independent particles, moved to HSE06's gap, without excitons, local fields, phonons or spin–orbit coupling", "program": "dft", "known_error": "In our tests on 54 crystals with direct gaps over 1.2 eV, it missed the refractive index measured below the gap by 3% on average, while Abbe numbers were about a quarter too high, and absorption near the edge was often only half the measured."}, "notes": ["Coordinates of k are in the reciprocal axes of the conventional cell."], "caution": "Some of these results are doubtful; see the notes after them.", "structure": {"cell": {"a": 5.115, "b": 8.326, "c": 9.109, "alpha": 88.08, "beta": 89.08, "gamma": 89.94}, "sites": [["C", "1a", 0, 0, 0], ["C", "1a", -0.0092, 0.5841, 0.2732], ["H", "1a", -0.0058, 0.5171, 0.1729], ["H", "1a", 0.1665, 0.6564, 0.2822], ["H", "1a", 0.1711, 1.0755, 0.0129], ["H", "1a", 0.1974, 0.025, 0.7563], ["H", "1a", 0.1816, 0.3477, 0.3773], ["H", "1a", 0.7881, 0.3482, 0.3755], ["H", "1a", 0.8092, 0.0263, 0.7576], ["H", "1a", 0.816, 0.658, 0.2808], ["H", "1a", 1.0062, 0.8948, 0.0736], ["H", "1a", 0.8218, 0.0688, 0.0173], ["Se", "1a", 0.5241, 0.4733, 0.8383], ["Se", "1a", 0.464, 0.9546, 0.3698], ["S", "1a", -0.0173, 0.4445, 0.4293], ["S", "1a", 0.0017, 0.9265, 0.8143], ["Br", "1a", 0.0049, 1.0035, 0.4242], ["Br", "1a", 0.5016, 0.7198, -0.0105], ["Br", "1a", 0.4864, 0.2492, 0.2163], ["Br", "1a", 0.5055, 0.21, 0.6775], ["Br", "1a", 0.4818, 0.7149, 0.5375], ["Br", "1a", 0.9775, 0.4199, 0.8917]], "relaxed_in": "r²SCAN+rVV10", "starting_structure": "a calculated one from the Alexandria database"}, "values": {"refractive_index_at_long_wavelengths": 2.73, "electronic_permittivity": 8.08, "refractive_index_at_589_nm": 1.75, "refractive_index_at_589_nm_by_polarisation": {"nearly perpendicular to the bc plane": 0.45, "at 13° from c": 2.24, "at 16° from b": 2.56}, "birefringence_at_long_wavelengths": 1.752, "birefringence_at_589_nm": 2.11, "abbe_number": null, "onset_of_direct_absorption_at_1_per_μm_eV": 0.99, "onset_above_band_gap_eV": 0.06, "onset_of_direct_absorption_at_10_per_μm_eV": 1.09, "direct_absorption_at_589_nm_per_μm": 8.8, "efficiency_of_an_ideal_solar_cell_0.5_μm_thick_by_direct_absorption_percent": 28.8}, "ground_state": {"method": "r²SCAN+rVV10", "program": "dft", "energy_above_hull_meV_per_atom": 24, "magnetic_order": "none"}, "notes_on_the_results": {"notes": ["Every transition is moved up by 0.55 eV, which makes the least direct gap 0.99 eV, as in HSE06. The band gap in HSE06 is 0.93 eV, and without phonons nothing is absorbed between the two.", "The transition across r²SCAN+rVV10's least direct gap, at the zone-boundary point k = (0.5, 0.5, 0), is weak: its Kane energy 2|p|²/m is 0.94 eV, as a mean over polarisations. The first transition at that point whose mean Kane energy is 1 eV or more lies 0.29 eV higher. But absorption is strong just above that gap, so the transition across the least direct gap doesn't describe the edge.", "Some polarisation reaches 1 per μm at 0.99 eV, and at 2.50 eV all of them do, a spread of 1.51 eV. The first polarisation lies along a and the last at 19° from c, 84° apart.", "Up to 8 eV, the mean ε₂, smoothed by 0.1 eV, has peaks of 13 at 1.3 eV, 5.9 at 3.3 eV, 8.4 at 4.5 eV and 3.8 at 6.6 eV.", "Light of 589 nm lies above the direct gap, so the index there is the real part of a complex one, which we haven't tested and which can change fast with the wavelength. The mean index rises by 0.6576 from 656 to 486 nm, for an Abbe number of 1.1, which doesn't count, since the crystal absorbs at or near those wavelengths.", "The mean indices, the absorption, its onsets and the efficiency are from n and k averaged over the three principal polarisations, whose permittivities are the eigenvalues of the complex tensor. The electronic permittivity is the mean of those eigenvalues in the static limit, and so needn't be the mean index squared. At 589 nm the three polarisations have indices of 0.45, 2.24 and 2.56, and coefficients 4πk/λ of 26, 0.24 and 0.31 per μm. The onsets that are given for single polarisations are for linear ones, which needn't be these. Where the polarisations differ much, a real film or powder can be far from their mean, depending on its grains' size and orientation. Strong transitions at lower photon energies push at least one polarisation's ε₁ near or below zero there. Local fields and those transitions' lifetimes would move and weaken that resonance, so the values at this wavelength are only rough.", "Sunlight (AM1.5G) offers 51.7 mA/cm² above the band gap of 0.93 eV, of which a film 500 nm thick on a mirror, with no reflection at its front, absorbs 48.5 by direct transitions. With only the radiative loss of a perfect absorber with that gap, a film's efficiency would be 28.8%. That is as uncertain as the absorption near the edge.", "The shift exceeds the gap that it corrects, so the strength of the absorption near the edge is uncertain. Local fields would lower the index and the absorption most for light polarised perpendicular to its chains.", "The onsets share the error of HSE06's gap. In our tests on 27 semiconductors to which it gave under 1 eV, HSE06 missed the measured gap by 0.2 eV on average.", "The remaining notes are on the crystal's structure and ground state.", "The crystal's relaxation moved far from the starting structure.", "In r²SCAN+rVV10, a gap as narrow as this crystal's is often half the real one, or less."]}, "run_times": {"this_property": ["HSE06 single point with band energies (22 atoms, 48 k-points, bands at 5 k-points): 69 s on 32 vCPUs (Intel Xeon).", "r²SCAN+rVV10 single point with independent-particle optics (22 atoms, 84 k-points, 130 bands, k·p interpolation between the k-points): 26 s on 16 vCPUs (AMD EPYC).", "r²SCAN+rVV10 single point with independent-particle optics (22 atoms, 84 k-points, 1 k-point for the optics, 27 empty bands): 18 s on 16 vCPUs (AMD EPYC).", "Together these used 49 vCPU-minutes."]}}